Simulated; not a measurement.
{"material": "amorphous Si₅₁Y₂₅La₁₈Zr₆ oxide", "nominal_atomic_percent": {"La": 6.46, "O": 64.09, "Si": 18.31, "Y": 8.98, "Zr": 2.15}, "how_its_cells_were_made": "The learned potential PET-MAD-S 1.6 cooled 6 melts of about 101 atoms (starting temperature 3900 to 4500 K) at 86 to 98 K/ps, with its pressure corrected to DFT's, to 45% of their starting temperature, and then to 300 K in a few ps. VASP, in r²SCAN+rVV10 without spin, then relaxed each glass's atoms and volume at 0 K. Springs kept the hot anions from pairing. So fast a quench leaves more disorder than a real glass has, and the composition may really crystallise or unmix.", "cells": 6, "density": {"method": "The volume that VASP's r²SCAN+rVV10 gave after the learned potential's quench.", "known_error": "It was 4% from the measured density (root mean square) in 45 oxide glasses and dense films.", "g_per_cm3": 4.14}, "thermal_conductivity": {"method": "Calculated by the harmonic theory of Allen and Feldman, in r²SCAN+rVV10 without spin, by our plane-wave PAW DFT code. That relaxed each cell's atoms again at its volume, to 0.003 eV/Å, and found its force constants by perturbation theory, at 500 eV and Γ. They were interpolated to 4×4×4 wavevectors, with the long-ranged forces of the Born charges. A mode's diffusivity sums its couplings to the others by the heat flux, and we gave that sum's delta function a Gaussian's standard deviation of 1.2 to 1.3 meV, which is four spacings of the lower half of the modes. The modes have Bose–Einstein statistics, and the structure is frozen at every temperature. Anharmonicity, the long free paths of sound waves, any electrons' heat and a film's interfaces are left out.", "known_error": "It usually reads low, and it failed its check on films. For about 55 bulk oxide glasses at room temperature, it gave a median 0.8 of the measured value, and 0.65 to 1.1 for eight in ten. About a quarter of those were measured as diffusivities, which we multiplied by our own heat capacities. For 19 oxide and nitride films the median was 0.8 too, but that range was 0.5 to 1.6, and it predicted the changes between one laboratory's films no better than assuming none. In–Zn and In–Ga–Zn oxides read 0.45 to 0.75, and no oxide of Hf or Zr could be checked. Other temperatures are nearly unchecked, and the cold values can be much lower still, as Si₃N₄'s was at 100 K.", "numerical_tests": "In tests on three to fourteen oxide cells each, other k-points, a higher cutoff or HSE06 moved the value at 300 K by under 2%. Twice the atoms moved Al₂O₃'s by 2%, and SiO₂'s by −1 ± 8%. VASP's force constants, with our own sum, agreed within 3% in two cells.", "cautions": ["Some of these results are doubtful; see the notes after them."], "at_300_k_w_per_m_k": 0.687, "its_standard_error_over_the_cells": 0.01, "by_cell_at_300_k_w_per_m_k": {"1": 0.699, "2": 0.639, "3": 0.724, "4": 0.696, "5": 0.685, "6": 0.68}, "thermal_diffusivity_at_300_k_mm2_per_s": 0.332, "by_temperature_w_per_m_k": {"100 K": 0.38, "150 K": 0.504, "200 K": 0.587, "250 K": 0.645, "300 K": 0.687, "400 K": 0.744, "500 K": 0.778, "600 K": 0.8}, "notes_on_the_results": {"cautions": ["In cell 1, some interpolated modes away from Γ are imaginary, and are left out."]}}, "minimum_thermal_conductivity": {"method": "Cahill and Pohl's formula, for comparison, with the speeds of sound from Voigt's averages of VASP's r²SCAN+rVV10 elastic constants. For those a learned potential proposed how the ions follow a strain.", "known_error": "For about 75 oxides and nitrides, the value at 300 K was a median 1.0 times the measured one, and 0.7 to 1.6 for eight in ten. Such cells' Young's moduli average about a fifth under the measured ones, so the speeds are probably a tenth low.", "longitudinal_and_transverse_speeds_km_per_s": [5.26, 2.83], "at_300_k_w_per_m_k": 0.94, "at_high_temperature_w_per_m_k": 1.1}, "thermodynamics": {"method": "Our harmonic sums over the same r²SCAN+rVV10 modes of our DFT code, at constant volume.", "known_error": "They weren't checked against measurements. They leave out anharmonicity, expansion, the glass transition and the configurational entropy.", "heat_capacity_j_per_g_k": {"100 K": 0.209, "150 K": 0.311, "200 K": 0.39, "250 K": 0.451, "300 K": 0.5, "400 K": 0.569, "500 K": 0.613, "600 K": 0.642}, "vibrational_entropy_at_300_k_j_per_k_and_mole_of_atoms": 18.2, "zero_point_energy_mev_per_atom": 82.8}, "vibrations": {"method": "Our sums over the same harmonic r²SCAN+rVV10 modes and Allen–Feldman diffusivities of our DFT code, with the cells pooled. A participation ratio is 1 where all atoms share a mode's energy equally.", "known_error": "They weren't checked against measurements. In four cells of various glasses, VASP's wavenumbers agreed within about 5 cm⁻¹ (root mean square). So small a cell describes the lowest band poorly, and overstates a localised mode's participation ratio.", "columns": ["per cent of the modes", "their mean diffusivity in mm²/s", "per cent of the conductivity at 300 K", "their mean participation ratio at Γ", "per cent of the infrared intensity at Γ, by the Born charges of every cell"], "by_wavenumber_per_cm": {"0 to 100": [8.5, 0.635, 23.3, 0.22, 1.2], "100 to 200": [17.2, 0.418, 30.2, 0.37, 5.5], "200 to 300": [15.6, 0.307, 18.6, 0.41, 10.1], "300 to 400": [12.4, 0.24, 10.3, 0.36, 9.2], "400 to 500": [11.9, 0.249, 8.9, 0.37, 13.1], "500 to 600": [8.9, 0.225, 5.1, 0.3, 7.3], "600 to 700": [3.4, 0.092, 0.7, 0.14, 3.6], "700 to 800": [3.3, 0.065, 0.4, 0.13, 3.3], "800 to 900": [4.2, 0.061, 0.3, 0.09, 10.1], "900 to 1000": [8.1, 0.155, 1.2, 0.17, 22.2], "1000 to 1100": [5.4, 0.217, 0.9, 0.14, 11.3], "1100 to 1200": [1.2, 0.141, 0.1, 0.06, 2.9], "1200 to 1300": [0.1, 0.103, 0.0, 0.02, 0.2]}}, "dielectric_response": {"method": "Perturbation theory in r²SCAN+rVV10 by our DFT code, on a shifted 2×2×2 mesh, with the ions' part from the harmonic modes at Γ. One soft mode can dominate that part in a cell, so these are medians over every cell.", "known_error": "These weren't themselves checked against measurements. In 356 oxide cells both constants were a median 2% above those of a method in VASP, whose static constant erred by about 25% against measured oxides. That one was 1.6 to 1.8 times too high for five of nine films with much La or Zr, and only 0.4 to 0.6 of the four highest measured constants, those of Nb₂O₅, SrTa₂O₆, LaLuO₃ and a bismuth borate.", "electronic_dielectric_constant": 3.15, "static_dielectric_constant": 12.5, "mean_born_charges_e": {"La": 4.03, "O": -2.01, "Si": 3.24, "Y": 3.7, "Zr": 4.7}}, "run_times": ["r²SCAN+rVV10 relaxation, perturbation theory with a field and Allen–Feldman sums in our DFT code, 6 runs (98 to 103 atoms): 497 to 706 s each on 16 vCPUs (AMD EPYC)."]}